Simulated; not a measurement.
{"formula": "CsSeCN", "space_group": "Pnma", "property": "surface energy and band edges", "of": {"face": "(0 1 0)", "termination": "CsSeCN, with CsSeCN at 3.15 Å beneath it as cut"}, "method": {"name": "r²SCAN+rVV10 on a slab, with HSE06 for the band edges that are marked so", "program": "dft", "known_error": "In our tests on ten faces, ionisation energies were on average 0.4 eV off in HSE06 and 0.8 in r²SCAN, and up to 1.1 and 1.7 too low (MgO), and seven faces' affinities 0.3 and 0.4 eV off on average, and up to 0.9 and 1.2; the surface energy is untested."}, "notes": ["The cut breaks 5.8 Cs–C (3.38 Å), 5.8 Cs–N (3.39 Å) and 5.8 Cs–Se (3.88 Å) bonds per nm², for the two new faces together.", "The slab is bare and stoichiometric. A learned potential (PET-OMat) chose its cut and starting positions, from which r²SCAN+rVV10 relaxed it, with its middle held. A reconstruction may have been missed.", "The remaining notes are on the crystal's structure and ground state.", "The gap in r²SCAN+rVV10 is typically 20 to 30% too narrow, by our tests."], "values": {"surface_energy_J_per_m2": 0.19, "ionisation_energy_eV": 5.3, "electron_affinity_eV": 1.08, "ionisation_energy_hse06_eV": 5.67, "electron_affinity_hse06_eV": 0.74, "gap_at_face_eV": 4.22, "tensile_surface_stress_averaged_over_directions_N_per_m": 0.1, "outer_atoms_move_out_from_slab_middle_A": {"Cs": -0.05, "C": 0.05, "N": 0.04, "Se": 0.04}}, "structure": {"cell": {"a": 8.086, "b": 6.3, "c": 8.483}, "sites": [["Cs", "4c", 0.1803, 0.25, 0.1147], ["C", "4c", 0.1828, 0.25, 0.5564], ["N", "4c", 0.2968, 0.25, 0.4703], ["Se", "4c", 0.0156, 0.25, 0.6939]], "relaxed_in": "r²SCAN+rVV10", "starting_structure": "a calculated one from the Open Quantum Materials Database", "slab": {"atoms": 48, "thickness_A": 18.9, "surface_cell": {"a": 8.09, "b": 8.48, "gamma": 90.0}}}, "ground_state": {"method": "r²SCAN+rVV10", "program": "dft", "energy_above_hull_meV_per_atom": 125, "magnetic_order": "none"}, "run_times": {"this_property": ["The learned potential PET-OMat, first guess at the structure, which DFT may not use (16 atoms): 12 s on 4 vCPUs (AMD EPYC).", "The learned potential PET-OMat, screening and relaxations of candidate slabs, 3 runs (at most 128 atoms): from 1.7 min (1 face) to 11 min (12 faces) on 16 vCPUs (AMD EPYC), summing to 15 min.", "r²SCAN+rVV10 relaxation in a fixed cell, 8 runs (cell with vacuum): from 19 s (32 atoms, 4 k-points, 5 steps) to 40 s (48 atoms, 6 k-points, 7 steps) on 16 vCPUs (AMD EPYC), summing to 3.7 min.", "r²SCAN+rVV10 single point, 8 runs (cell with vacuum): from 11 s (32 atoms, 9 k-points) to 29 s (48 atoms, 12 k-points) on 16 vCPUs (AMD EPYC), summing to 2.5 min.", "r²SCAN+rVV10 single point, 7 runs: from 11 s (16 atoms, 36 k-points) to 38 s (32 atoms, 4 k-points, cell with vacuum) on 4 vCPUs (AMD EPYC), summing to 2.8 min.", "r²SCAN+rVV10 single point with band energies, 4 runs (48 atoms, bands at 16 k-points, cell with vacuum): from 34 s (9 k-points) to 57 s (12 k-points) on 16 vCPUs (AMD EPYC), summing to 3.1 min.", "r²SCAN+rVV10 single point with band energies, 2 runs (16 atoms, bands at 1 k-point): 13 s (3×3×3 k-mesh) and 13 s (16 k-points) on 4 vCPUs (AMD EPYC).", "HSE06 single point with band energies (16 atoms, 3×3×3 k-mesh, bands at 2 k-points): 16 s on 16 vCPUs (AMD EPYC).", "HSE06 single point, 4 runs (32 atoms, 4 k-points, cell with vacuum): 29 to 43 s each on 16 vCPUs (AMD EPYC), summing to 2.5 min.", "Together these used 7.4 vCPU-hours.", "These runs were for 4 cuts of its faces together."]}}